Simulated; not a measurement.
{"what": "The least recoil energy that knocks HfBr off a surface, as in sputtering and in the ion step of plasma atomic layer etching", "surface": "hydroxylated monoclinic HfO₂(-111), with 2.3 terminal OH and 2.3 bridging OH per nm², then modified (OH replaced by Br: 4 in the cell, or 3.1 per nm²)", "kick": "It's given to the group HfBr, led by its Hf, with ligands that it shared with its neighbours, along the outward normal. All its atoms get the same velocity, whereas a real collision usually hits one. Of a recoil of the Hf alone, only 69% would be the motion of the group as a whole, so its threshold could be quite different.", "series": "Other records change the material, its ending, the modifier, its coverage, the kicked atoms or the angle.", "method": "Born–Oppenheimer molecular dynamics in plane-wave PAW DFT, with r²SCAN in VASP, a cutoff of 400 eV and no dipole correction. It has Γ alone, Gaussian smearing of 0.08 eV, whose free energy it follows, and the PAW files Br, H, Hf_pv and O.", "search": "The kicked atoms are given one common velocity, and the rest start still, at 0 K. Velocity Verlet moves them on VASP's forces, with no thermostat and a time step that keeps each move under about 0.1 Å. As bonds stretch, the electrons are solved again from spin-polarised starts, and a lower state is taken. A trial near the threshold then goes back to about where that state became the lower. The energy that it still gains is added to the outward motion of the kicked atoms and their ligands. A trial ends once the leading atom has turned back, or has come clear, with whatever it carries, by 2.5 Å more than the covalent radii's sum and at least 4 Å, or by 0.8 Å less once it's over the whole slab and pulled by under 0.2 eV/Å. One that does neither in 1.6 ps or 700 steps, or that nears the slab's next image, counts as not leaving. One that is clear counts as leaving if it has energy to spare. That is its kinetic energy along the normal, less the binding that remains and the numerical drift of the total energy, of which a hot molecule, or one with atoms that weren't kicked, is charged only its rise's share. The binding comes from the slab and the fragment calculated apart, each neutral and as it stands. Kicks are tried until one that takes it off and one that doesn't lie within 6%. That assumes that a stronger kick never does less, which can fail where the atom runs into others or can take them with it. Where that seemed likely, a weaker kick was tried too.", "limits": "This is one site and one direction, and counts only the first flight. What leaves is taken to be neutral, and the electrons stay in their lowest state that was found. Their total spin is free to change, which a real flight may be too quick for, and would then cost more. There are no vibrations, which would spread the threshold, and no spin–orbit coupling, which would lower it for a heavy open-shell atom. It isn't the ion energy at which sputtering begins, since an ion passes on only part of its energy, and that has to be turned outwards.", "check_against_measurements": "Three thresholds in r²SCAN were checked against electron-beam damage. A threshold's largest part is the energy to free an atom, which was checked by 24 elements' cohesive energies, without zero-point or spin–orbit terms. In r²SCAN those are a mean of 0.36 eV (6%) off, and the differences between elements 0.51 eV (25%), of which 94% have the right sign. The three thresholds meet the marks that were set beforehand, and those differences miss theirs, of 20%. Neither check has a surface of this sort, so it's unchecked.", "slab": "Hf₃₆Br₄H₈O₇₄, over 131 Å². The slab was cut from the bulk crystal, with 3 trilayers, of which the lowest is held. Water was split on it, at places that were sought with the learned potential PET-MAD and ranked in r²SCAN+rVV10. Its back has the same ending, which is held too. Of the surface before its modification: A terminal OH can lean over to bridge two Hf at almost no change of energy, so an adsorbate can move it. On the like face of ZrO₂ every OH is bridging. The modified layer is the lowest, in r²SCAN+rVV10 in our DFT code, of those that learned potentials proposed after 5,537 trial structures. A plasma leaves a layer that is less ordered, and often thicker. Its lattice is r²SCAN+rVV10's, from our DFT code. Its free atoms were relaxed in r²SCAN in VASP, to a largest force of 0.04 eV/Å.", "threshold_in_r²SCAN": {"eV": 22.8, "between_eV": [22.58, 23.82], "found": "where the spare energy vanishes, by interpolation", "the_Hf_leaves_just_above_it_as": "HfBr₂O", "note": "After a kick of 22.58 eV, HfBr₂O comes clear, but too slowly along the normal to get away. It then still has 1.6 eV of sideways motion, and wasn't followed further, so it might bounce off, and a kick under this threshold remove it in the end."}, "the_kicked_atoms": {"about": "In r²SCAN, before the kick. Bonds are judged by distance, up to 1.25 times the covalent radii's sum, but none is counted between a compound's cations, and only one for an H on a non-metal. Bader's charges scatter by about 0.1 e between like atoms.", "kicked_mass_Da": 258.4, "depth_of_the_Hf_under_the_highest_atom_Å": 2.05, "bonds_to_the_rest_Å": {"Hf–O": [2.02, 2.09, 2.13, 2.13, 2.2], "Hf–Br": [3.17], "Br–Hf": [2.82]}, "bonds_within_the_group_Å": {"Hf–Br": [2.67]}, "in_the_way": "Going straight, a kicked Hf would pass 2.44 Å from Br 120. They're 3.17 Å apart at rest, and their covalent radii sum to 2.95. That atom is carried off too.", "Bader_charges_e": {"the_kicked_Hf": 2.58, "the_whole_group": 1.95, "mean_of_the_atoms_that_hold_it": {"Br": -0.69, "Hf": 2.58, "O": -1.3}}, "the_slab's_gap_on_these_k_points_eV": 4.08}, "frozen_removal_energy": {"about": "The energy to take the kicked atoms far away with every atom frozen, theirs and the slab's, as single points on the r²SCAN structure. The slab and the free atoms are each neutral, and each the lowest that a few starting spins led to. The other methods start from r²SCAN's electronic states, and only rVV10 has long-range dispersion. Nothing relaxes, so it's more than a desorption energy.", "eV": {"r²SCAN": 21.05, "r²SCAN+rVV10": 21.57, "PBEsol": 20.8, "RPBE": 18.25, "HSE06": 21.1}, "the_methods": "agree that it costs energy", "spread_eV": 3.33, "spread_%_of_r²SCAN's": 15.8, "moments_in_r²SCAN_μB": {"free HfBr": 1, "the slab that is left": 3.0}}, "trials_in_r²SCAN": [{"kick_eV": 22.58, "outcome": "HfBr₂O comes clear, but would fall back", "after_fs": 390, "steps_calculated": 260, "highest_rise_of_the_group's_centre_Å": 5.06, "binding_that_remains_eV": 0.24, "spare_eV": -0.18, "drift_of_the_total_energy_%_of_the_kick": 3.5}, {"kick_eV": 23.82, "outcome": "HfBr₂O leaves", "after_fs": 307, "steps_calculated": 205, "highest_rise_of_the_group's_centre_Å": 5.22, "kinetic_energy_along_the_normal_eV": 1.15, "spare_eV": 0.75, "drift_of_the_total_energy_%_of_the_kick": 2.7}, {"kick_eV": 25.54, "outcome": "HfBr₂O leaves", "after_fs": 256, "steps_calculated": 171, "highest_rise_of_the_group's_centre_Å": 5.32, "kinetic_energy_along_the_normal_eV": 2.82, "binding_that_remains_eV": 0.26, "spare_eV": 2.39, "gained_by_changes_of_spin_state_eV": 0.02, "drift_of_the_total_energy_%_of_the_kick": 1.9}, {"kick_eV": 29.76, "outcome": "HfBr₂O leaves", "after_fs": 188, "steps_calculated": 127, "highest_rise_of_the_group's_centre_Å": 5.2, "kinetic_energy_along_the_normal_eV": 6.2, "binding_that_remains_eV": 0.18, "spare_eV": 5.95, "gained_by_changes_of_spin_state_eV": 0.14, "drift_of_the_total_energy_%_of_the_kick": 0.5}], "the_slowest_flight_that_left": {"about": "In r²SCAN, after the kick of 23.82 eV. The rise, the kinetic energy and the pull are along the normal, for the centre of mass of the kicked atoms with any ligands that hung on them, less any that have broken away. Their moment is that within the PAW spheres, which hold only part of it.", "columns": ["fs", "rise_Å", "kinetic_energy_eV", "the_cell's_potential_energy_eV", "pull_back_eV_per_Å", "moment_μB"], "rows": [[13.3, 0.55, 21.93, 1.76, 5.6, 0.0], [25.3, 1.02, 18.94, 4.14, 6.86, 0.0], [38.8, 1.51, 15.64, 6.57, 6.66, 0.0], [55.3, 2.04, 12.17, 9.14, 6.59, 0.0], [73.3, 2.54, 8.68, 12.19, 7.44, 0.0], [94.3, 3.01, 5.06, 14.67, 7.61, 0.0], [127.3, 3.5, 1.51, 14.73, 6.89, 0.0], [182.8, 4.01, 0.65, 14.48, -0.84, 0.0], [238.3, 4.51, 1.87, 15.39, 0.47, 0.0], [284.8, 5.01, 1.9, 14.9, 5.69, 0.0]], "hardest_pull_eV_per_Å": 7.78, "at_a_rise_of_Å": 2.82, "as_HfBr₂O_comes_clear": {"angle_from_the_normal_deg": 47, "kinetic_energy_of_its_sideways_motion_eV": 1.36, "kinetic_energy_of_its_rotation_and_vibration_eV": 3.45, "kinetic_energy_of_the_slab_eV": 4.33, "largest_move_of_an_atom_of_the_slab_Å": 1.1}}, "tests_of_the_method": {"The frozen removal energy in r²SCAN on a shifted 2×2 mesh": {"eV": 21.08, "difference_eV": 0.04, "difference_%": 0.2}}, "structure": {"about": "In Å, with atoms counted from 0.", "cell": [[11.87, 0.0, 0.0], [-4.945, 11.033, 0.0], [0.0, 0.0, 25.2]], "symbols": ["H", "H", "H", "O", "O", "O", "H", "H", "H", "O", "O", "O", "O", "O", "O", "O", "O", "O", "Hf", "Hf", "Hf", "O", "O", "O", "Hf", "Hf", "Hf", "Hf", "Hf", "Hf", "O", "O", "O", "Hf", "Hf", "Hf", "O", "O", "O", "O", "O", "O", "O", "O", "O", "O", "O", "O", "O", "O", "O", "O", "O", "O", "Hf", "Hf", "Hf", "Hf", "Hf", "Hf", "O", "O", "O", "Hf", "Hf", "Hf", "O", "O", "O", "Hf", "Hf", "Hf", "O", "O", "O", "O", "O", "O", "O", "O", "O", "O", "O", "O", "O", "O", "O", "O", "O", "O", "Hf", "Hf", "Hf", "O", "O", "O", "Hf", "Hf", "Hf", "Hf", "Hf", "Hf", "O", "O", "O", "Hf", "Hf", "Hf", "O", "O", "O", "O", "O", "O", "O", "O", "Br", "Br", "Br", "H", "Br", "H"], "positions": [[0.148, 4.439, 2.0], [6.411, 8.122, 2.001], [5.751, 0.775, 2.004], [0.933, 4.409, 2.553], [7.196, 8.091, 2.554], [6.536, 0.742, 2.556], [1.708, 5.995, 2.787], [-3.897, 9.674, 2.787], [7.313, 2.317, 2.789], [2.221, 6.74, 3.193], [-3.384, 10.418, 3.194], [7.827, 3.063, 3.194], [-0.62, 7.793, 3.717], [10.59, 0.437, 3.717], [4.985, 4.115, 3.717], [4.84, 7.878, 3.891], [4.18, 0.523, 3.891], [-1.425, 4.201, 3.891], [9.5, 2.307, 4.263], [-1.71, 9.662, 4.263], [3.895, 5.984, 4.263], [2.403, 9.348, 4.307], [8.008, 5.67, 4.308], [1.743, 1.992, 4.309], [-1.849, 6.241, 4.467], [4.416, 9.918, 4.467], [3.756, 2.563, 4.468], [0.655, 3.841, 4.484], [6.92, 7.519, 4.484], [6.26, 0.164, 4.485], [-2.957, 8.05, 4.527], [8.253, 0.694, 4.528], [2.648, 4.372, 4.528], [1.168, 7.764, 4.787], [0.508, 0.409, 4.787], [6.774, 4.087, 4.787], [0.213, 5.793, 5.187], [6.478, 9.47, 5.187], [5.817, 2.116, 5.188], [-0.556, 2.245, 5.378], [5.71, 5.923, 5.378], [0.104, 9.6, 5.378], [2.897, 6.879, 5.728], [-2.708, 10.556, 5.728], [8.502, 3.201, 5.728], [-1.886, 6.479, 6.426], [4.374, 10.149, 6.422], [3.711, 2.782, 6.421], [6.621, 0.16, 6.8], [7.286, 7.522, 6.794], [1.017, 3.851, 6.789], [0.863, 7.666, 6.943], [6.466, 3.982, 6.943], [0.197, 0.304, 6.94], [-0.11, 5.664, 7.275], [5.5, 1.981, 7.27], [6.157, 9.335, 7.271], [5.99, 5.98, 7.573], [-0.278, 2.305, 7.562], [0.38, 9.657, 7.593], [4.222, 0.405, 7.535], [4.876, 7.763, 7.501], [-1.391, 4.093, 7.502], [-2.692, 10.875, 7.738], [2.923, 7.187, 7.731], [8.524, 3.521, 7.741], [9.642, 1.682, 7.741], [-1.57, 9.04, 7.749], [4.032, 5.357, 7.728], [-2.845, 7.468, 7.981], [8.37, 0.117, 7.972], [2.755, 3.791, 7.968], [8.027, 5.488, 8.32], [2.415, 9.159, 8.328], [1.745, 1.813, 8.311], [1.638, 5.654, 8.525], [7.248, 1.968, 8.516], [-3.965, 9.325, 8.516], [-1.087, 6.572, 8.841], [5.152, 10.226, 8.824], [4.492, 2.879, 8.808], [6.051, 6.444, 9.584], [0.445, 10.075, 9.654], [-0.228, 2.777, 9.58], [-2.337, 10.946, 9.868], [8.892, 3.574, 9.873], [3.285, 7.254, 9.866], [-3.202, 7.373, 10.054], [3.067, 11.045, 10.053], [2.391, 3.689, 10.041], [2.2, 9.053, 10.435], [7.766, 5.404, 10.462], [1.481, 1.736, 10.455], [0.149, 5.113, 11.124], [6.403, 8.789, 11.122], [5.725, 1.428, 11.058], [-3.573, 9.357, 10.684], [7.648, 2.001, 10.686], [2.059, 5.671, 10.695], [-1.063, 6.923, 10.775], [5.192, 10.591, 10.755], [4.538, 3.226, 10.734], [0.92, 7.495, 10.687], [6.504, 3.803, 10.578], [0.219, 0.136, 10.558], [-1.273, 3.516, 11.121], [-0.671, 10.903, 11.124], [4.994, 7.179, 11.139], [-1.538, 8.88, 11.211], [4.112, 5.169, 11.135], [9.686, 1.511, 11.225], [-2.285, 5.404, 11.442], [3.982, 9.064, 11.436], [3.294, 1.734, 11.447], [0.368, 2.546, 12.1], [6.65, 6.218, 12.101], [-3.702, 3.144, 13.154], [1.109, 9.953, 12.878], [2.827, 6.686, 13.172], [0.36, 1.977, 12.882], [-3.082, 10.512, 13.14], [6.649, 5.677, 12.902]], "held_atoms": [0, 1, 2, 3, 4, 5, 6, 7, 8, 9, 10, 11, 12, 13, 14, 15, 16, 17, 18, 19, 20, 21, 22, 23, 24, 25, 26, 27, 28, 29, 30, 31, 32, 33, 34, 35, 36, 37, 38, 39, 40, 41, 42, 43, 44], "kicked_atoms": [106, 117], "direction_of_the_kick": [0, 0, 1], "moves_of_over_0.2_Å_by_the_end_of_the_trial_at_23.82_eV": {"O 48": [0.06, -0.14, 0.13], "Hf 59": [0.02, -0.12, 0.17], "O 60": [0.08, -0.13, 0.18], "Hf 71": [0.06, -0.14, 0.22], "O 75": [-0.13, -0.26, 0.23], "O 76": [0.05, -0.16, 0.15], "O 79": [-0.05, -0.08, 0.2], "O 81": [-0.09, -0.22, 0.11], "O 82": [-0.11, -0.63, 0.09], "O 83": [-0.06, -0.25, 0.08], "O 84": [-0.23, -0.05, 0.16], "O 85": [0.0, 0.0, 0.2], "O 87": [-0.08, -0.03, -0.24], "O 88": [-0.14, -0.13, 0.25], "O 89": [0.12, -0.38, 0.31], "Hf 92": [-0.28, -0.16, 0.1], "O 93": [-0.06, -0.22, 0.2], "O 94": [-0.15, -0.19, 0.15], "O 95": [0.05, 0.16, 0.46], "Hf 98": [-0.05, -0.15, 0.26], "Hf 100": [-0.12, -0.23, 0.25], "Hf 101": [0.14, -0.12, 0.13], "O 102": [0.01, -0.15, 0.55], "O 104": [-0.11, -0.19, 0.63], "Hf 105": [-0.08, 0.04, 0.39], "Hf 106": [-0.73, 1.26, 5.09], "Hf 107": [-0.06, -0.16, 0.13], "O 108": [-0.49, -0.46, 0.49], "O 109": [-0.19, -0.14, 0.14], "O 110": [-0.12, -0.07, 0.21], "O 112": [-0.12, -0.19, 0.2], "O 113": [0.34, 0.21, 3.42], "O 114": [-0.07, -0.14, 0.27], "Br 116": [0.85, 0.22, 0.66], "Br 117": [-2.83, 3.77, 5.53], "Br 118": [0.49, -0.02, 0.38], "H 119": [-0.38, -0.24, 0.11], "Br 120": [-0.2, 0.11, 2.84]}}, "run_times": ["r²SCAN relaxation in VASP (122 atoms): 866 s on 32 vCPUs (AMD EPYC).", "single point in VASP (r²SCAN), 8 runs (118 to 122 atoms): 97 to 1,208 s each on 32 vCPUs (AMD EPYC, Intel Xeon).", "single points of a free atom or molecule in VASP, in several spin states (r²SCAN), 5 runs (2 to 4 atoms): 152 to 1,670 s each on 16 vCPUs (AMD EPYC, Intel Xeon).", "a leg of a r²SCAN trajectory in VASP, 16 runs (122 atoms): 590 to 4,983 s each on 32 vCPUs (AMD EPYC, Intel Xeon).", "single points in VASP (r²SCAN, r²SCAN+rVV10, PBEsol, RPBE), 2 runs (120 to 122 atoms): 304 to 825 s each on 32 vCPUs (AMD EPYC, Intel Xeon).", "single points of a free atom or molecule in VASP, in several spin states (r²SCAN, r²SCAN+rVV10, PBEsol, RPBE) (2 atoms): 191 s on 16 vCPUs (Intel Xeon).", "r²SCAN single point in VASP, with Bader's charges by critic2 (122 atoms): 162 s on 32 vCPUs (AMD EPYC).", "single points in VASP (r²SCAN, HSE06), 2 runs (120 to 122 atoms): 1,081 to 3,226 s each on 32 vCPUs (AMD EPYC, Intel Xeon).", "single points of a free atom or molecule in VASP, in several spin states (r²SCAN, HSE06) (2 atoms): 241 s on 16 vCPUs (AMD EPYC)."]}